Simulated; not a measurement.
{"formula": "KWO(P2O7)", "space_group": "P2_1/c", "property": "refractive index and optical absorption", "method": {"name": "r²SCAN+U by independent particles, moved to HSE06's gap, without excitons, local fields, phonons or spin–orbit coupling", "program": "dft", "known_error": "We have no test on magnets, and in our tests on 54 other crystals with direct gaps over 1.2 eV, it missed the refractive index measured below the gap by 3% on average."}, "notes": ["In a magnet one shift for all transitions is crude, and those within an ion's own shell, which colour many such crystals, are missing. If p, d or f levels of W form a band edge, spin–orbit coupling mixes them, which can brighten a weak or forbidden transition, though not one that parity forbids, and can shrink the spread between polarisations.", "Spin–orbit coupling, which is left out, may change the gap and this spectrum.", "The onsets share the error of HSE06's gap. In our one test on a magnet of a 4d or 5d metal HSE06's gap was about 2 eV wider than the measured one, and in 44 magnetic insulators of 3d metals it missed by 0.7 eV on average.", "Coordinates of k are in the reciprocal axes of the conventional cell.", "The remaining notes are on the crystal's structure and ground state.", "The gap in r²SCAN+U may be too narrow, but a U on Mo or W can also open a gap in a crystal that is really a metal.", "The magnetic orders were compared without spin–orbit coupling, which is strong on W, and can change which is lowest.", "r²SCAN+U can choose the wrong magnetic order, or give one to a crystal that really has none.", "A U can give moments to a compound with one d electron that really has none, as it does the metal SrVO₃, and VO₂, whose ions really pair."], "caution": "Some of these results are doubtful; see the notes after them.", "values": {"refractive_index_at_long_wavelengths": 1.71, "electronic_permittivity": 2.92, "refractive_index_at_589_nm": 1.74, "refractive_index_at_589_nm_by_polarisation": {"at 13° from a": 1.7, "along b": 1.7, "at 10° from c": 1.81}, "birefringence_at_long_wavelengths": 0.1, "birefringence_at_589_nm": 0.109, "abbe_number": 35, "onset_of_direct_absorption_at_1_per_μm_eV": 5.11, "onset_above_band_gap_eV": 2.2, "onset_of_direct_absorption_at_10_per_μm_eV": 5.38, "direct_absorption_at_589_nm_per_μm": 0, "efficiency_of_an_ideal_solar_cell_0.5_μm_thick_by_direct_absorption_percent": 1.2}, "structure": {"cell": {"a": 5.063, "b": 11.814, "c": 12.566, "beta": 112.68}, "sites": [["K", "4e", 0.1765, 0.1299, 0.4491], ["W", "4e", 0.4068, 0.1179, 0.1676], ["P", "4e", 0.1126, 0.0655, 0.867], ["P", "4e", 0.1155, 0.6942, 0.849], ["O", "4e", 0.0435, 0.2107, 0.118], ["O", "4e", 0.0691, 0.1758, 0.7877], ["O", "4e", 0.1416, 0.5881, 0.9147], ["O", "4e", 0.1854, 0.5298, 0.6427], ["O", "4e", 0.2445, 0.5261, 0.3186], ["O", "4e", 0.2994, 0.1073, 0.985], ["O", "4e", 0.4074, 0.7374, 0.8549], ["O", "4e", 0.497, 0.1285, 0.3127]], "relaxed_in": "r²SCAN+U (U = 3 eV on W)", "starting_structure": "a measured one from the Crystallography Open Database"}, "ground_state": {"method": "r²SCAN+U", "program": "dft", "energy_above_hull_meV_per_atom": 0, "magnetic_order": "ferromagnetic", "kind_of_order_is_decided_in_this_method": false}, "notes_on_the_results": {"notes": ["Every transition is moved up by 0.12 eV, which makes the least direct gap 3.07 eV, as in HSE06. The band gap in HSE06 is 2.91 eV, and without a phonon or the flip of a spin nothing is absorbed between the two.", "The transition across r²SCAN+U's least direct gap, at a point near k = (0.45, 0, −0.57), is forbidden or nearly so: its Kane energy 2|p|²/m is under 0.01 eV. The first transition at that point whose mean Kane energy is 1 eV or more lies 2.65 eV higher.", "Direct absorption that is under 1 per μm, but can still matter in a thick piece, begins at the least direct gap of 3.07 eV.", "Some polarisation reaches 1 per μm at 3.13 eV, but from 3.41 to 5.05 eV none does, and only at 5.15 eV do they all. The first polarisation lies at 12° from a and the last along b, 90° apart. In between, the strongest absorption falls back to 0.00 per μm, at 4.00 eV.", "Up to 10 eV, the mean ε₂, smoothed by 0.1 eV, has peaks of 2.0 at 6.3 eV, 1.7 at 7.3 eV and 1.8 at 7.8 eV.", "Sunlight (AM1.5G) offers 2.4 mA/cm² above the band gap of 2.91 eV, of which a film 500 nm thick on a mirror, with no reflection at its front, absorbs 0.5 by direct transitions. With only the radiative loss of a perfect absorber with that gap, a film's efficiency would be 1.2%.", "A weaker band lies below the main absorption, and the onset at 1 per μm may be either's.", "HSE06 can hold up moments and open a false gap in a compound of a 4d or 5d metal that is really a metal, as many ruthenates and molybdates are.", "The remaining notes are on the crystal's structure and ground state.", "The magnetic order is undecided, since the lowest states are too close to rank with confidence.", "The gap depends on the order: in r²SCAN+U and on the same k-points, another state, with opposed spins and no net moment, has a gap that is 0.05 eV wider."]}, "run_times": {"this_property": ["HSE06 single point with band energies, 2 runs (48 atoms, 12 k-points, bands at 5 k-points, spin-polarised): 68 to 88 s each on 32 vCPUs (AMD EPYC).", "PBEsol+U single point, 2 runs (48 atoms, 4 k-points, spin-polarised): 19 s each on 4 vCPUs (AMD EPYC).", "PBEsol+U search for the lowest filling of the orbitals (48 atoms, 4 k-points, spin-polarised, light settings): 1.9 min on 4 vCPUs (AMD EPYC).", "r²SCAN+U single point with independent-particle optics (48 atoms, 72 k-points, 36-point k-mesh for the optics, 330 bands, k·p interpolation between the k-points, spin-polarised): 2.6 min on 16 vCPUs (AMD EPYC).", "r²SCAN+U single point with independent-particle optics (48 atoms, 72 k-points, 1 k-point for the optics, 96 empty bands, spin-polarised): 2.4 min on 16 vCPUs (AMD EPYC).", "Together these used 2.9 vCPU-hours."]}}